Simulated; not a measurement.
{"formula": "SiS2", "space_group": "P2_1/c", "property": "electric field gradients and quadrupole couplings", "method": {"name": "r²SCAN+rVV10", "program": "dft", "known_error": "In our tests on 74 crystals, 83 quadrupole couplings of various elements lay typically 10% from the measured ones, and within 25% four times in five, though small ones can be far off."}, "notes": ["The gradients are for atoms at rest. Vzz is the tensor's principal value of largest size. A coupling is the size of eQVzz/h, for the isotope's tabulated quadrupole moment Q (Stone, IAEA, INDC(NDS)-0833, 2021). A site's number counts its element's sites in the structure's order.", "The remaining notes are on the crystal's structure and ground state.", "The gap in r²SCAN+rVV10 is typically 20 to 30% too narrow, by our tests."], "structure": {"cell": {"a": 6.191, "b": 7.816, "c": 5.843, "beta": 103.74}, "sites": [["Si", "4e", 0.1223, 0.1352, 0.117], ["S", "4e", 0.2287, 0.6064, 0.5114], ["S", "4e", 0.252, 0.1412, 0.4902]], "relaxed_in": "r²SCAN+rVV10", "starting_structure": "a calculated one from the Materials Project"}, "values": {"sites": {"Si": {"Vzz_1e21_V_per_m2": 0.73, "asymmetry": 0.5}, "S1": {"Vzz_1e21_V_per_m2": -12.7, "asymmetry": 0.64, "Vzz_axis": "at 89° to its shortest bond (to Si)", "isotope": "33S", "quadrupole_coupling_size_MHz": 21.4, "highest_NQR_line_MHz": 11.4}, "S2": {"Vzz_1e21_V_per_m2": -13.6, "asymmetry": 0.74, "Vzz_axis": "at 90° to its shortest bond (to Si)", "isotope": "33S", "quadrupole_coupling_size_MHz": 22.7, "highest_NQR_line_MHz": 12.4}}}, "ground_state": {"method": "r²SCAN+rVV10", "program": "dft", "energy_above_hull_meV_per_atom": 0, "magnetic_order": "none"}, "notes_on_the_results": {"notes": ["By Löwdin's projections, S1's p orbital along the axis of Vzz holds 1.75 electrons, and the two across it 1.39 each on average; S2's p orbital along the axis of Vzz holds 1.78 electrons, and the two across it 1.39 each on average. These counts move charge from anions to cations, so they compare only between sites with like neighbours, and to about 0.03 electron. They can explain a change of tens of percent in a gradient, but no smaller one."]}, "run_times": {"this_property": ["r²SCAN+rVV10 single point with electric field gradients (12 atoms, 150 k-points): 5 s on 16 vCPUs (Intel Xeon).", "r²SCAN+rVV10 single point (12 atoms, 150 k-points): 9 s on 16 vCPUs (Intel Xeon).", "Together these used 3.7 vCPU-minutes."]}}